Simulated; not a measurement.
{"formula": "KVBr2F4", "space_group": "C2/m", "property": "band gap", "method": {"name": "HSE06, without phonons or spin–orbit coupling, but for the values that name the coupling", "program": "dft", "known_error": "We have no test on such crystals, and in our tests on other compounds of early transition metals HSE06 was usually wider than the measured gap, mostly an edge of absorption, by 0.4 to 1.0 eV."}, "notes": ["Coordinates of k are in the reciprocal axes of the conventional cell."], "caution": "The crystal's structure or ground state is in some doubt; see the notes after the results.", "structure": {"cell": {"a": 10.761, "b": 5.866, "c": 5.652, "beta": 118.41}, "sites": [["K", "2a", 0, 0, 0], ["V", "2d", 0, 0.5, 0.5], ["Br", "4i", 0.3296, 0, 0.6669], ["F", "8j", 0.0984, 0.2837, 0.7384]], "relaxed_in": "r²SCAN+rVV10", "starting_structure": "a calculated one, made by putting other elements into a structure from the Materials Project or the Crystallography Open Database and relaxing it with the learned potential PET-OMat"}, "values": {"band_gap_eV": 1.72, "gap_type": "direct", "valence_top_at": "zone-boundary point k = (0, 0, 0.5)", "conduction_bottom_at": "zone-boundary point k = (0, 0, 0.5)", "least_direct_gap_eV": 1.72, "band_gap_with_spin_orbit_eV": 1.69}, "ground_state": {"method": "r²SCAN+rVV10", "program": "dft", "energy_above_hull_meV_per_atom": 100, "band_gap_eV": 1.04, "magnetic_order": "none"}, "notes_on_the_results": {"notes": ["The valence bands are as high at a point near k = (0, 0.12, 0.5), to within 0.01 eV.", "The gap with spin–orbit coupling is HSE06's, less the 0.03 eV that the coupling takes from the gap in r²SCAN on this structure.", "The remaining notes are on the crystal's structure and ground state.", "The crystal's strongest bonds, judged by their lengths, formed layers before its relaxation, and now form a three-dimensional network."]}, "run_times": {"this_property": ["HSE06 single point with band energies (8 atoms, 5×5×5 k-mesh, bands at 7 k-points): 17 s on 16 vCPUs (Intel Xeon).", "r²SCAN single point, 2 runs (8 atoms): 8 s (60 k-points) and 19 s (245 k-points) on 4 vCPUs (Intel Xeon).", "r²SCAN single point with band energies, 2 runs (8 atoms, 60 k-points): 10 s (bands at 21 k-points) and 18 s (bands at 113 k-points) on 4 vCPUs (Intel Xeon).", "r²SCAN+SOC single point with band energies (8 atoms, 60 k-points, with a search for the band edges over many further k-points): 11 s on 16 vCPUs (Intel Xeon).", "Together these used 11 vCPU-minutes.", "Of these, the runs added for a study of the band edges with spin–orbit coupling (methods run: r²SCAN, r²SCAN+SOC) used 6.6 vCPU-minutes.", "A calculation may also rest on runs that weren't added for it."]}}